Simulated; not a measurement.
{"formula": "Pu3PtIn3Ge2", "space_group": "P-62m", "property": "relaxed structure and formation energy", "method": {"name": "r²SCAN", "program": "dft", "known_error": "On compounds of Pa to Cm in our tests, with or without rVV10, it missed over 50 measured formation enthalpies by 0.07 to 0.08 eV per atom and 147 volumes by 2.2% on average."}, "notes": ["A learned potential took the relaxation's first steps, and DFT finished it. No distortion of lower symmetry was looked for, except any that an order of spins or orbitals brings, so the crystal may be unstable against one.", "The values with spin–orbit coupling rest on a further run, with no atom moved and the spins started along c. All the others leave it out. With Pa to Cm we haven't tested the coupling's effect on the formation energy against measurement, and it can differ much between functionals and between programs.", "The hull is built from a list of measured and predicted phases of these elements, in the same method. Most of those were relaxed by a learned potential and then loosely by DFT, which in a few left the potential's cell as it was.", "In our tests the cohesive energies of 22 transition metals missed by 0.4 eV per atom on average, and a compound carries its elements' errors in proportion.", "In our tests the cohesive energies of Th to Cm missed by up to 1 eV per atom.", "The density takes Pu's mass number as 244.", "The states at the Fermi level are averaged over about 0.1 eV.", "Our list of phases has no other structure of this formula, so none was compared.", "A partly filled 5f shell has several states in r²SCAN, and a calculation can end in one that is up to 0.1 eV per atom above the lowest, with another gap and another ranking of the magnetic orders. In our tests, r²SCAN's volumes for metals with moments on plutonium ran from 6% too small to 10% too large.", "The moments on plutonium are the spins alone, without the orbital moment, which opposes the spin and is usually as large or larger. The real moments on plutonium, and their order, may be quite different, and in many such metals they vanish. With five 5f electrons plutonium's real moment is about 1 μB at most, and with six it is zero, so a larger spin here doesn't mean a larger real moment.", "Plutonium has no stable isotope, so this crystal is radioactive.", "DFT can miss strong correlation in the 5f bands of plutonium, so the real states at the Fermi level may be quite different.", "r²SCAN can give a metal moments that are too large, or that the real one lacks, and can choose the wrong order."], "structure": {"cell": {"a": 7.37, "c": 4.396}, "sites": [["Pu", "3f", 0.414, 0, 0], ["Pt", "1a", 0, 0, 0], ["In", "3g", 0.7577, 0, 0.5], ["Ge", "2d", "1/3", "2/3", 0.5]], "relaxed_in": "r²SCAN", "before_relaxation": {"source": "a calculated one from the Open Quantum Materials Database", "space_group": "P-62m", "cell": {"a": 7.353, "c": 4.389}, "sites": [["Pu", "3f", 0.4151, 0, 0], ["Pt", "1a", 0, 0, 0], ["In", "3g", 0.7556, 0, 0.5], ["Ge", "2d", "1/3", "2/3", 0.5]]}}, "values": {"formation_energy_eV_per_atom": -0.702, "energy_above_hull_meV_per_atom": 0, "cohesive_energy_eV_per_atom": 4.07, "band_gap_eV": 0.0, "states_at_fermi_level_per_eV_per_atom": 0.79, "unenhanced_sommerfeld_coefficient_mJ_per_K2_per_mol_of_atoms": 1.85, "density_g_per_cm3": 11.38, "volume_Å3_per_atom": 22.97, "magnetic_order": "ferromagnetic", "kind_of_order_is_decided_in_this_method": true, "net_moment_μB_per_formula_unit": 16.99, "formation_energy_with_spin_orbit_eV_per_atom": -0.676, "band_gap_with_spin_orbit_eV": 0.0, "states_at_fermi_level_with_spin_orbit_per_eV_per_atom": 0.78, "dimensions_of_bonding": 3, "is_polar": false, "nearest_neighbours_Å": {"Pt–In": 2.83, "In–Ge": 2.85, "Pu–Pt": 3.05}, "neighbours": {"Pu": "1 Pt at 3.05 Å, 4 Ge at 3.12 Å and 6 In (2 at 3.35 and 4 at 3.45 Å)", "Pt": "6 In at 2.83 Å and 3 Pu at 3.05 Å", "In": "2 Pt at 2.83 Å, 2 Ge at 2.85 Å, 2 In at 3.09 Å and 6 Pu (2 at 3.35 and 4 at 3.45 Å)", "Ge": "3 In at 2.85 Å and 6 Pu at 3.12 Å"}, "shortest_distances_of_other_pairs_Å": {"Pu–Pu": 3.84}, "lowest_mixture_of_other_formulas": [{"formula": "PuGe", "space_group": "Cmcm", "share_of_atoms": 0.444, "formation_energy_eV_per_atom": -0.718, "structure_is_by_analogy": true}, {"formula": "PuPtIn5", "space_group": "P4/mmm", "share_of_atoms": 0.389, "formation_energy_eV_per_atom": -0.541, "structure_is_from": "Alexandria"}, {"formula": "PuPtIn", "space_group": "P-62m", "share_of_atoms": 0.167, "formation_energy_eV_per_atom": -0.922, "structure_is_by_analogy": true}], "energy_above_that_mixture_meV_per_atom": -19}, "notes_on_the_results": {"notes": ["The formation energy is relative to distorted δ-Pu (not its usual form, antiferromagnetic in r²SCAN, unlike the real metal), fcc Pt, tetragonal In and diamond Ge."]}, "run_times": {"relaxation_and_ground_state": ["The learned potential PET-OMat, first guess at the structure, which DFT may not use (9 atoms): 8 s on 4 vCPUs (AMD EPYC).", "r²SCAN single point, 6 runs (spin-polarised): from 77 s (9 atoms, 54 k-points) to 6.5 min (9 atoms, 539 k-points) on 4 vCPUs (Intel Xeon), summing to 24 min.", "r²SCAN single point, 7 runs (spin-polarised): from 65 s (18 atoms, 100 k-points, light settings) to 5.5 min (18 atoms, 144 k-points, light settings) on 16 vCPUs (Intel Xeon), summing to 20 min.", "r²SCAN relaxation, 2 runs (9 atoms, 225 k-points, spin-polarised): 2.1 min (5 steps) and 3.4 min (4 steps) on 16 vCPUs (Intel Xeon).", "r²SCAN single point with band energies (9 atoms, 539 k-points, bands at 116 k-points, spin-polarised): 1.9 min on 16 vCPUs (Intel Xeon).", "r²SCAN single point with density of states (9 atoms, 112 k-points, 896-point k-mesh for the density of states, spin-polarised): 41 s on 16 vCPUs (Intel Xeon).", "r²SCAN+SOC single point with density of states (9 atoms, 112 k-points, 896-point k-mesh for the density of states): 14 min on 16 vCPUs (Intel Xeon).", "Together these used 13 vCPU-hours."]}}